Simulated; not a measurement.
{"formula": "Fe2NiIr5", "space_group": "I4/mmm", "property": "magnetic moments under pressure", "method": {"name": "r²SCAN, from cells of slightly less and more volume with the shape and atoms relaxed, at 0 K", "program": "dft", "known_error": "In our tests of r²SCAN on three strongly magnetic metals, the net moment's fall with pressure was within 12% of the measured one in two of them, but three times too small in YFe₂, and in 29 crystals whose d ln m/d ln V was 1 or more, another meta-GGA found no magnetic order in half, and typically differed by a factor of two in the rest."}, "notes": ["The values leave out spin–orbit coupling.", "The remaining notes are on the crystal's structure and ground state.", "r²SCAN puts the magnetic metals Cr, Fe and Co too low in energy beside many of their compounds, so one that has been made can seem unstable, most of all where that element is among its competing phases.", "r²SCAN can give a metal moments that are too large, or that the real one lacks, and can choose the wrong order."], "values": {"log_moment_slope_with_log_volume": 0.71, "hydrostatic_bulk_modulus_GPa": 289}, "structure": {"cell": {"a": 5.381, "c": 7.392}, "sites": [["Fe", "4c", 0, 0.5, 0], ["Ni", "2a", 0, 0, 0], ["Ir", "2b", 0, 0, 0.5], ["Ir", "8f", 0.25, 0.25, 0.25]], "relaxed_in": "r²SCAN", "starting_structure": "a calculated one from the Alexandria database"}, "ground_state": {"method": "r²SCAN", "program": "dft", "energy_above_hull_meV_per_atom": 42, "magnetic_order": "antiferromagnetic"}, "notes_on_the_results": {"notes": ["With 2% less and more volume (steps of 0.02 in ln V), and the shape and atoms relaxed, in the same magnetic order, the pressure changes by +6.06 and −5.51 GPa, which is a bulk modulus of 289 GPa. Each 1% of volume changes a by 0.33% and c by 0.35%.", "The integral of the spin density's size, which is 0.92 μB per atom, changes by −1.46% when squeezed and by +1.36% when stretched, so d ln m/d ln V is 0.71."]}, "run_times": {"this_property": ["r²SCAN relaxation in a fixed cell, 7 runs (16 atoms, 400 k-points, spin-polarised, 1 step): 16 to 62 s each on 16 vCPUs, summing to 3.7 min."]}}